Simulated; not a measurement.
{"formula": "Na2Mn2CrO6", "space_group": "C2", "property": "electric field gradients and quadrupole couplings", "method": {"name": "r²SCAN+U (U = 1.7 eV on Mn and 1 eV on Cr)", "program": "dft", "known_error": "In our tests on 74 crystals, none a known magnet or with a U, 83 quadrupole couplings lay typically 10% from the measured ones, but small ones can be far off, and in four salts with nearly degenerate d orbitals Fe's Mössbauer splittings were mostly 1.6 to 3 times too large."}, "notes": ["The gradients are for atoms at rest. Vzz is the tensor's principal value of largest size. A coupling is the size of eQVzz/h, for the isotope's tabulated quadrupole moment Q (Stone, IAEA, INDC(NDS)-0833, 2021). A site's number counts its element's sites in the structure's order.", "The gradients are those of the magnetic state, whose order, uneven filling of the orbitals or slight distortion can give a site a gradient or an asymmetry that the structure's symmetry forbids. Where it makes a site's atoms differ, the largest is given. An NQR line leaves out the hyperfine field of that order, which would split it.", "The remaining notes are on the crystal's structure and ground state.", "In our tests on oxides, the gap in r²SCAN with a U missed measured ones by 0.5 eV on average, and was about as often too wide as too narrow.", "r²SCAN+U can choose the wrong magnetic order, or give one to a crystal that really has none.", "With a U, an order of the d orbitals can distort a crystal far more than it really does."], "caution": "Some of these results are doubtful; see the notes after them.", "values": {"sites": {"Na1": {"Vzz_1e21_V_per_m2": -1.39, "asymmetry": 0.49, "Vzz_axis": "at 37° to its shortest bond (to O)", "isotope": "23Na", "quadrupole_coupling_size_MHz": 3.5, "highest_NQR_line_MHz": 1.82}, "Na2": {"Vzz_1e21_V_per_m2": -1.63, "asymmetry": 0.23, "Vzz_axis": "along c", "isotope": "23Na", "quadrupole_coupling_size_MHz": 4.1, "highest_NQR_line_MHz": 2.07}, "Mn1": {"Vzz_1e21_V_per_m2": 3.54, "asymmetry": 0.32, "isotope": "55Mn", "quadrupole_coupling_size_MHz": 28.3, "highest_NQR_line_MHz": 8.32}, "Mn2": {"Vzz_1e21_V_per_m2": -4.7, "asymmetry": 0.62, "isotope": "55Mn", "quadrupole_coupling_size_MHz": 37.5, "highest_NQR_line_MHz": 10.6}, "Cr": {"Vzz_1e21_V_per_m2": -1.21, "asymmetry": 0.99, "isotope": "53Cr", "quadrupole_coupling_size_MHz": 4.37, "highest_NQR_line_MHz": 2.51}, "O1": {"Vzz_1e21_V_per_m2": 5.47, "asymmetry": 0.69, "isotope": "17O", "quadrupole_coupling_size_MHz": 3.38, "highest_NQR_line_MHz": 0.942}, "O2": {"Vzz_1e21_V_per_m2": -2.6, "asymmetry": 0.47, "isotope": "17O", "quadrupole_coupling_size_MHz": 1.61, "highest_NQR_line_MHz": 0.463}, "O3": {"Vzz_1e21_V_per_m2": 4.1, "asymmetry": 0.84, "isotope": "17O", "quadrupole_coupling_size_MHz": 2.54, "highest_NQR_line_MHz": 0.689}}}, "structure": {"cell": {"a": 5.18, "b": 8.678, "c": 5.741, "beta": 108.85}, "sites": [["Na", "2a", 0, 0, 0], ["Na", "2a", 0, 0.3377, 0], ["Mn", "2b", 0, 0.5002, 0.5], ["Mn", "2b", 0, 0.8314, 0.5], ["Cr", "2b", 0, 0.1698, 0.5], ["O", "4c", 0.206, 0.3436, 0.6983], ["O", "4c", 0.2299, 0.6655, 0.6845], ["O", "4c", 0.2355, 0.9974, 0.6819]], "relaxed_in": "r²SCAN+U (U = 1.7 eV on Mn and 1 eV on Cr)", "starting_structure": "a calculated one from the Alexandria database"}, "ground_state": {"method": "r²SCAN+U", "program": "dft", "energy_above_hull_meV_per_atom": 17, "magnetic_order": "ferrimagnetic"}, "notes_on_the_results": {"notes": ["Where the asymmetry is near 1, Vzz's sign and axis say little.", "The remaining notes are on the crystal's structure and ground state.", "The crystal's relaxation began in space group C2/m with 11 atoms in the primitive cell, and didn't keep that symmetry.", "Against the structure on which the magnetic orders were first compared, the lowest one's relaxation shifts atoms by up to 0.11 Å.", "The electrons with a U may settle in several states, and this is the lowest that a search found in this cell."]}, "run_times": {"this_property": ["r²SCAN+U single point with electric field gradients (11 atoms, 336 k-points, spin-polarised): 52 s on 16 vCPUs (Intel Xeon)."]}}